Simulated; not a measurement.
{"formula": "RbH2Cl8", "space_group": "C2/m", "property": "relaxed structure and formation energy", "method": {"name": "r²SCAN+rVV10", "program": "dft", "known_error": "On layered crystals in our tests, it missed measured formation enthalpies by 0.08 eV per atom and volumes by 1.9% on average. Its competing phases and elements may have used any of our builds. Put on one zero, their energies agreed within 0.13 meV per atom in nine of ten, but about one magnetic run in fifty ended in another state."}, "notes": ["The hull is built from a list of measured and predicted phases of these elements, in the same method. Most of those were relaxed by a learned potential and then loosely by DFT, which in a few left the potential's cell as it was.", "The states at the Fermi level are averaged over about 0.1 eV.", "A label such as Cl1 counts that element's sites, in the structure's order.", "The formation energy is relative to bcc Rb, H₂ molecules and Cl₂ molecules.", "Our list of phases has no other structure of this formula, so none was compared.", "DFT overbinds the Cl₃⁻ ion. In our test of the free ion, Cl⁻ and Cl₂ bind by 1.07 eV in CCSD(T), but by 1.50 in r²SCAN and 1.29 in HSE06. So a crystal that holds it can seem more stable than it is, by about that difference for each ion. In our tests on three salts of Br₃⁻ and I₃⁻, which are measured from the solid halogens, r²SCAN and HSE06 differed by under 0.1 eV, against 0.6 to 0.7 for those of F₃⁻."], "caution": "Some of these results are doubtful; see the notes after them.", "structure": {"cell": {"a": 12.424, "b": 5.248, "c": 8.673, "beta": 95.6}, "sites": [["Rb", "2a", 0, 0, 0], ["H", "4i", 0.4088, 0, 0.6788], ["Cl", "4i", 0.1529, 0, 0.5061], ["Cl", "4i", 0.2019, 0, 0.2861], ["Cl", "4i", 0.257, 0, 0.9949], ["Cl", "4i", 0.4918, 0, 0.2625]], "relaxed_in": "r²SCAN+rVV10", "before_relaxation": {"source": "a calculated one from the Alexandria database", "space_group": "P-1", "cell": {"a": 6.186, "b": 6.771, "c": 10.133, "alpha": 76.95, "beta": 88.09, "gamma": 80.91}, "sites": [["Rb", "1a", 0, 0, 0], ["H", "2i", 0.0556, 0.4765, 0.6663], ["Cl", "2i", 0.0911, 0.6473, 0.3072], ["Cl", "2i", 0.2662, 0.7179, 0.6049], ["Cl", "2i", 0.3844, 0.755, 0.7869], ["Cl", "2i", 0.4656, 0.2036, 0.9825]]}}, "values": {"formation_energy_eV_per_atom": -0.701, "energy_above_hull_meV_per_atom": 60, "cohesive_energy_eV_per_atom": 2.15, "band_gap_eV": 0.0, "states_at_fermi_level_per_eV_per_atom": 0.04, "unenhanced_sommerfeld_coefficient_mJ_per_K2_per_mol_of_atoms": 0.1, "density_g_per_cm3": 2.19, "volume_Å3_per_atom": 25.58, "magnetic_order": "none", "dimensions_of_bonding": 2, "is_polar": false, "nearest_neighbours_Å": {"H–Cl": 1.29, "Cl–Cl": 2.06, "Rb–Cl": 3.2}, "neighbours": {"Rb": "8 Cl (2 at 3.20, 2 at 3.35 and 4 at 3.48 Å) [4 more Cl at 4.00 Å]", "H": "1 Cl at 1.29 Å, facing 2 Cl at 2.99 Å (Cl–H···Cl 113°, beyond van der Waals contact)", "Cl1": "1 Cl at 2.06 Å", "Cl2": "2 Cl at 2.06 and 2.68 Å (178° apart) and 1 Rb at 3.35 Å", "Cl3": "3 Cl (2 at 2.63 and 1 at 2.68 Å) and 1 Rb at 3.20 Å", "Cl4": "1 H at 1.29 Å and 2 Rb at 3.48 Å (Rb–Cl–Rb 98°)"}, "lowest_mixture_of_other_formulas": [{"formula": "RbH3Cl4", "space_group": "R-3c", "share_of_atoms": 0.485, "formation_energy_eV_per_atom": -1.075, "structure_is_by_analogy": true}, {"formula": "Cl2", "space_group": "Cmce", "share_of_atoms": 0.394, "formation_energy_eV_per_atom": -0.207, "structure_is_from": "the Materials Project"}, {"formula": "RbCl3", "space_group": "Pnma", "share_of_atoms": 0.121, "formation_energy_eV_per_atom": -1.3, "structure_is_by_analogy": true}], "energy_above_that_mixture_meV_per_atom": 60}, "notes_on_the_results": {"notes": ["DFT reaches this structure both by itself and after a learned potential has taken the relaxation's first steps. No distortion of lower symmetry was looked for, except any that an order of spins or orbitals brings, so the crystal may be unstable against one.", "The crystal's relaxation began in space group P-1 with 11 atoms in the primitive cell, and ended within 0.03 Å of the higher symmetry of space group C2/m.", "The strongest bonds, judged by their lengths, form layers, and the shortest contact between those is H–Cl at 3.38 Å. Between atoms other than H it is Cl–Cl at 3.57 Å.", "This is the lowest state found from 23 collinear starts. With the two compared states relaxed and with the full k-points, this state lies 143 meV per magnetic atom below parallel spins. The atoms that count as magnetic here are 1/4 of the Cl.", "In our runs, under 1% of the halogen-rich crystals that began from a measured structure were metals without moments. So the real crystal may distort, split its valences or take moments, and have a gap, though HSE06 seldom opened one in such a metal's own structure."]}, "run_times": {"relaxation_and_ground_state": ["The learned potential PET-MAD, first guess at the structure, which DFT may not use (11 atoms): 18 s on 4 vCPUs (AMD EPYC).", "r²SCAN+rVV10 single point, 34 runs: from 4 s (22 atoms, 20 k-points, spin-polarised, light settings) to 26 s (22 atoms, 63 k-points, spin-polarised, light settings) on 16 vCPUs, summing to 6.4 min.", "r²SCAN+rVV10 single point (11 atoms, 40 k-points, light settings): 11 s on 4 vCPUs (Intel Xeon).", "r²SCAN+rVV10 relaxation, 13 runs: from 4 s (11 atoms, 36 k-points, spin-polarised, 2 steps) to 2.5 min (22 atoms, 72 k-points, spin-polarised, 24 steps) on 16 vCPUs, summing to 12 min.", "r²SCAN+rVV10 single point (11 atoms, 40 k-points, spin-polarised, light settings): 18 s on 16 vCPUs (Intel Xeon).", "r²SCAN+rVV10 single point with band energies (11 atoms, 168 k-points, bands at 445 k-points): 29 s on 16 vCPUs (Intel Xeon).", "Together these used 5.1 vCPU-hours."]}}